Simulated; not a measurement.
{"formula": "MgZnAl", "space_group": "P-62m", "property": "Bader charges", "method": {"name": "r²SCAN, with Bader's analysis of the density", "program": "our DFT code", "known_error": "In our tests on over 100 crystals, our DFT code's and VASP's mean charges of an element differed by 0.01 e in the median, and by about 0.3 e at most, in perchlorates, where our DFT code's match a calculation with all the electrons."}, "notes": ["Sites are numbered by element in the order of the structure's list, and are given only where an element's atoms differ by 0.05 e or more.", "A Bader charge is not an oxidation state: in a salt it's usually smaller, and in an alloy it also counts how the atoms share the space.", "Our own script averages the atoms' charges, and gives any maximum of the density on a bond between two like atoms of a non-metal or metalloid to those atoms.", "Electrons between the atoms, as in an electride, count as an atom's unless the density has a maximum there."], "caution": "The crystal's structure or ground state is in some doubt; see the notes after the results.", "values": {"mean_charges_e": {"Mg": 1.56, "Zn": -2.09, "Al": 0.53}, "charges_of_unlike_sites_e": {"Zn1": -2.47, "Zn2": -1.9}, "mean_basin_volumes_Å3": {"Mg": 6.7, "Zn": 29.5, "Al": 16.4}}, "structure": {"cell": {"a": 6.776, "c": 3.966}, "sites": [["Mg", "3f", 0.4106, 0, 0], ["Zn", "1a", 0, 0, 0], ["Zn", "2d", "1/3", "2/3", 0.5], ["Al", "3g", 0.7547, 0, 0.5]], "relaxed_in": "r²SCAN", "starting_structure": "a calculated one from the Alexandria database"}, "ground_state": {"method": "r²SCAN", "program": "our DFT code", "energy_above_hull_meV_per_atom": 19, "magnetic_order": "none"}, "notes_on_the_results": {"notes": ["The remaining notes are on the crystal's structure and ground state.", "Another structure of this formula, one built by analogy with a form of CaAuAl, in space group Pnma, lies 15 meV per atom below the crystal."]}, "run_times": {"this_property": ["Our DFT code, r²SCAN single point with Bader charges (9 atoms, 832 k-points): 27 s on 4 vCPUs (AMD EPYC)."]}}